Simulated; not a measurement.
{"formula": "CsYW2O8", "space_group": "P-3m1", "property": "refractive index and optical absorption", "method": {"name": "r²SCAN by independent particles, moved to HSE06's gap, without excitons, local fields, phonons or spin–orbit coupling", "program": "dft", "known_error": "In our tests on 54 crystals with direct gaps over 1.2 eV, it missed the refractive index measured below the gap by 3% on average, while Abbe numbers were about a quarter too high, and absorption near the edge was often only half the measured."}, "notes": ["The onsets share the error of HSE06's gap. In our tests on 35 oxides of early transition metals to which it gave over 4 eV, HSE06's gap was always wider than the measured one, mostly an edge of absorption, by 1.0 eV on average.", "The remaining notes are on the crystal's structure and ground state.", "In a wide-gap oxide of Ti, V, Nb, Ta, Mo or W, the gap in r²SCAN is typically 0 to 15% below the measured edge of absorption, by our tests."], "caution": "Some of these results are doubtful; see the notes after them.", "structure": {"cell": {"a": 6.028, "c": 8.188}, "sites": [["Cs", "1a", 0, 0, 0], ["Y", "1b", 0, 0, 0.5], ["W", "2d", "1/3", "2/3", 0.2641], ["O", "2d", "1/3", "2/3", 0.0518], ["O", "6i", 0.1709, 0.8291, 0.3339]], "relaxed_in": "r²SCAN", "starting_structure": "a calculated one from the Open Quantum Materials Database"}, "values": {"refractive_index_at_long_wavelengths": 1.7, "electronic_permittivity": 2.9, "refractive_index_at_589_nm": 1.73, "refractive_index_at_589_nm_by_polarisation": {"across c": 1.72, "along c": 1.76}, "birefringence_at_long_wavelengths": 0.038, "birefringence_at_589_nm": 0.04, "abbe_number": 40, "onset_of_direct_absorption_at_1_per_μm_eV": 6.3, "onset_above_band_gap_eV": 0.11, "onset_of_direct_absorption_at_10_per_μm_eV": 6.52, "direct_absorption_at_589_nm_per_μm": 0, "efficiency_of_an_ideal_solar_cell_0.5_μm_thick_by_direct_absorption_percent": 0.0}, "ground_state": {"method": "r²SCAN", "program": "dft", "energy_above_hull_meV_per_atom": 16, "magnetic_order": "none"}, "notes_on_the_results": {"notes": ["Every transition is moved up by 1.07 eV, which makes the least direct gap 6.30 eV, as in HSE06. The band gap in HSE06 is 6.19 eV, and without phonons nothing is absorbed between the two.", "The transition across r²SCAN's least direct gap, at Γ, is allowed: its Kane energy 2|p|²/m is 1.03 eV, as a mean over polarisations (0.43 across c and 2.2 along c). Several states lie at each end, and the Kane energy is summed over those at one end.", "The polarisations' onsets lie close together: their spread, from where one reaches 1 per μm to where all do, is 0.01 eV.", "Up to 13 eV, the mean ε₂, smoothed by 0.1 eV, has peaks of 4.8 at 7.1 eV, 3.0 at 8.8 eV, 3.8 at 11.1 eV and 2.6 at 12.5 eV.", "Spin–orbit coupling, which is left out, narrows the least direct gap by 0.07 eV, and may move the onsets by as much.", "The remaining notes are on the crystal's structure and ground state.", "The crystal lies 16 meV per atom above another structure of this formula, one from the Materials Project in space group C2/c."]}, "run_times": {"this_property": ["HSE06 single point with band energies (12 atoms, 18 k-points, bands at 3 k-points): 15 s on 16 vCPUs (Intel Xeon).", "r²SCAN single point with independent-particle optics (12 atoms, 100 k-points, 112 bands, k·p interpolation between the k-points): 86 s on 4 vCPUs (Intel Xeon).", "r²SCAN single point with independent-particle optics (12 atoms, 100 k-points, 1 k-point for the optics, 44 empty bands): 22 s on 4 vCPUs (Intel Xeon).", "Together these used 11 vCPU-minutes."]}}